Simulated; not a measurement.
{"formula": "Cs4Re6Se13", "space_group": "C2/c", "property": "Bader charges", "method": {"name": "r²SCAN+rVV10, with Bader's analysis of the density", "program": "our DFT code", "known_error": "In our tests on over 100 crystals, our DFT code's and VASP's mean charges of an element differed by 0.01 e in the median, and by about 0.3 e at most, in perchlorates, where our DFT code's match a calculation with all the electrons."}, "notes": ["Sites are numbered by element in the order of the structure's list, and are given only where an element's atoms differ by 0.05 e or more.", "A Bader charge is not an oxidation state: in a salt it's usually smaller, and in an alloy it also counts how the atoms share the space.", "Our own script averages the atoms' charges, and gives any maximum of the density on a bond between two like atoms of a non-metal or metalloid to those atoms.", "The values leave out spin–orbit coupling.", "The remaining notes are on the crystal's structure and ground state.", "The gap in r²SCAN+rVV10 is typically 20 to 30% too narrow, by our tests."], "values": {"mean_charges_e": {"Cs": 0.8, "Re": 0.75, "Se": -0.59}, "charges_of_unlike_sites_e": {"Re1": 0.74, "Re2": 0.77, "Re3": 0.72, "Se1": -0.85, "Se2": -0.54, "Se3": -0.5, "Se4": -0.58, "Se5": -0.65, "Se6": -0.62, "Se7": -0.53}, "mean_basin_volumes_Å3": {"Cs": 37.2, "Re": 14.4, "Se": 31.1}}, "structure": {"cell": {"a": 10.295, "b": 17.848, "c": 14.195, "beta": 100.88}, "sites": [["Cs", "8f", 0.2003, 0.0185, 0.272], ["Cs", "8f", 0.2194, 0.3814, 0.4208], ["Re", "8f", 0.1341, 0.2163, 0.0751], ["Re", "8f", 0.1451, 0.2061, 0.8929], ["Re", "8f", 0.1532, 0.3389, 0.9772], ["Se", "4e", 0, 0.8617, 0.25], ["Se", "8f", 0.0079, 0.4607, 0.9308], ["Se", "8f", 0.0486, 0.1802, 0.3337], ["Se", "8f", 0.0544, 0.2612, 0.5549], ["Se", "8f", 0.13, 0.0886, 0.9931], ["Se", "8f", 0.144, 0.3436, 0.1539], ["Se", "8f", 0.1665, 0.3237, 0.8019]], "relaxed_in": "r²SCAN+rVV10", "starting_structure": "a calculated one from the Materials Project"}, "ground_state": {"method": "r²SCAN+rVV10", "program": "our DFT code", "energy_above_hull_meV_per_atom": 0, "magnetic_order": "none"}, "run_times": {"this_property": ["Our DFT code, r²SCAN+rVV10 single point with Bader charges (46 atoms, 30 k-points): 3.3 min on 16 vCPUs (Intel Xeon)."]}}